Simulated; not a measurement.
{"formula": "Ba2RhAgIn6", "space_group": "P-3m1", "property": "relaxed structure and formation energy", "method": {"name": "r²SCAN", "program": "dft", "known_error": "On alloys and other crystals with few anions or none in our tests, it missed measured formation enthalpies by 0.05 eV per atom and volumes by 1.5% on average. Its competing phases and elements may have used any of our builds. Put on one zero, their energies agreed within 0.13 meV per atom in nine of ten, but about one magnetic run in fifty ended in another state."}, "notes": ["A learned potential took the relaxation's first steps, and DFT finished it. No distortion of lower symmetry was looked for, except any that an order of spins or orbitals brings, so the crystal may be unstable against one.", "The hull is built from a list of measured and predicted phases of these elements, in the same method. Most of those were relaxed by a learned potential and then loosely by DFT, which in a few left the potential's cell as it was.", "In our tests the cohesive energies of 22 transition metals missed by 0.4 eV per atom on average, and a compound carries its elements' errors in proportion.", "The states at the Fermi level are averaged over about 0.1 eV.", "The formation energy is relative to bcc Ba, fcc Rh, fcc Ag and tetragonal In.", "Our list of phases has no other structure of this formula, so none was compared."], "structure": {"cell": {"a": 7.16, "c": 6.163}, "sites": [["Ba", "2d", "1/3", "2/3", 0.2897], ["Rh", "1a", 0, 0, 0], ["Ag", "1b", 0, 0, 0.5], ["In", "6i", 0.1847, 0.8153, 0.7814]], "relaxed_in": "r²SCAN", "before_relaxation": {"source": "a calculated one from the Alexandria database", "space_group": "P-3m1", "cell": {"a": 7.215, "c": 6.206}, "sites": [["Ba", "2d", "1/3", "2/3", 0.2885], ["Rh", "1a", 0, 0, 0], ["Ag", "1b", 0, 0, 0.5], ["In", "6i", 0.1853, 0.8147, 0.7801]]}}, "values": {"formation_energy_eV_per_atom": -0.417, "energy_above_hull_meV_per_atom": 120, "cohesive_energy_eV_per_atom": 3.09, "band_gap_eV": 0.0, "states_at_fermi_level_per_eV_per_atom": 0.56, "unenhanced_sommerfeld_coefficient_mJ_per_K2_per_mol_of_atoms": 1.31, "density_g_per_cm3": 7.13, "volume_Å3_per_atom": 27.37, "magnetic_order": "none", "dimensions_of_bonding": 3, "is_polar": false, "nearest_neighbours_Å": {"Rh–In": 2.66, "Ag–In": 2.87, "Ba–In": 3.55}, "neighbours": {"Ba": "12 In (3 at 3.55, 6 at 3.61 and 3 at 3.63 Å) [anticuboctahedron]", "Rh": "6 In at 2.66 Å and 2 Ag at 3.08 Å", "Ag": "6 In at 2.87 Å and 2 Rh at 3.08 Å", "In": "1 Rh at 2.66 Å, 1 Ag at 2.87 Å, 4 In (2 at 3.19 and 2 at 3.54 Å) and 4 Ba (1 at 3.55, 2 at 3.61 and 1 at 3.63 Å)"}, "lowest_mixture_of_other_formulas": [{"formula": "BaAgIn3", "space_group": "I4mm", "share_of_atoms": 0.4, "formation_energy_eV_per_atom": -0.47, "structure_is_from": "OQMD"}, {"formula": "BaIn2", "space_group": "Imma", "share_of_atoms": 0.36, "formation_energy_eV_per_atom": -0.655, "structure_is_from": "the Materials Project"}, {"formula": "Rh5In6", "space_group": "P-3m1", "share_of_atoms": 0.22, "formation_energy_eV_per_atom": -0.512, "structure_is_from": "our own calculations"}, {"formula": "Ag", "share_of_atoms": 0.02}], "energy_above_that_mixture_meV_per_atom": 120}, "notes_on_the_results": {"notes": ["No lower state came from starting with parallel or opposed spins."]}, "run_times": {"relaxation_and_ground_state": ["The learned potential PET-MAD, first guess at the structure, which DFT may not use (10 atoms): 16 s on 4 vCPUs (AMD EPYC).", "r²SCAN single point, 6 runs (10 atoms): from 6 s (150 k-points, light settings) to 17 s (384 k-points) on 4 vCPUs (AMD EPYC), summing to 76 s.", "r²SCAN single point, 3 runs (20 atoms, spin-polarised, light settings): from 14 s (75 k-points) to 25 s (72 k-points) on 16 vCPUs (AMD EPYC), summing to 60 s.", "r²SCAN relaxation, 2 runs (10 atoms): 10 s (162 k-points, 5 steps) and 10 s (384 k-points, 4 steps) on 16 vCPUs (AMD EPYC).", "r²SCAN single point with band energies (10 atoms, 180 k-points, bands at 114 k-points): 14 s on 16 vCPUs (AMD EPYC).", "Together these used 31 vCPU-minutes."]}}